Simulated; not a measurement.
{"material": "amorphous Zr₀.₉Al₀.₁O₁.₉₅ on GaN", "family": "amorphous insulators on GaN and silicon carbide", "design": {"channel": "GaN", "host": "Zr", "guest": "Al", "share": 0.1, "nitrogen": 0}, "what": "one periodic stack of amorphous Zr₀.₉Al₀.₁O₁.₉₅ and GaN(0001), with two interfaces", "formula": "Al4Ga120Zr33H18N120O81", "method": "Quenched from the melt with the learned potential PET-MAD, and partly relaxed in r²SCAN with the channel's inner planes held. The barriers use this stack's line-up, HSE06 edges for the channel, and dielectric-dependent PBE0 edges for the vibrating glass. The channel is two mirrored halves, whose backs are capped with hydrogen and face each other across a gap.", "check_against_measurements": {"summary": "Barriers for holes were compared with 18 photoemission values from three groups, mostly of simple oxides on GaN. A change of insulator within one group's values was 0.63 eV off, against 1.03 eV for predicting no change, but among the metal oxides alone it was hardly better than predicting no change. Barriers for electrons failed the same check (1.6 eV off, no better than no change), and oxynitrides, the interface's own dipole and the other properties are unchecked.", "properties": {"barrier for holes": {"bar": "missed, with an error in a change of 0.63 eV, where 0.5 was allowed and predicting no change gives 1.03", "least_change_taken_as_resolved": "0.65 eV"}}, "failed": {"barrier for electrons": "an error in a change of 1.63 eV, against a bar of 0.50 and 1.60 for predicting no change"}}, "known_limit": "Against 12 measured cases on GaN and SiC, ten of this method's conduction edges were within about 0.8 eV, as often high as low. MgO's was about 3 eV too low, and that of an oxide of Al and Ti 1.5 eV too high. So a change in the barrier for electrons between insulators was no better than predicting none.", "caveats": ["By our own rule, a cell is partly crystallised if its cations' strongest Bragg peak is over half a perfect crystal's. Glassy ones have 0.15 to 0.4 of it, and some lie between.", "The hybrid's gaps of these glasses can miss those of real films by about 2 eV either way. Silica's is 9.9 eV against a measured 8.9 (Afanas'ev and Stesmans, 2000), and MgO's barriers on GaN are 2.3 eV for holes and 0.1 for electrons, against a measured 1.2 and 2.8 (Supardan and colleagues, 2019)."], "against_photoemission": "This very pair wasn't compared. In the check's ZrO₂ on GaN, the insulator's conduction edge over the channel's valence edge is 0.32 eV below one group's measured value, and the barrier for holes is 0.75 eV above one group's measured value. This design may miss by another amount.", "quench_ps": 13.8, "partly_crystallised": false, "strongest_bragg_peak_of_the_cations": 0.256, "barriers_ev": {"electrons": 1.45, "holes": 1.042}, "r2scan_gap_at_one_k_point_ev": 2.293, "largest_force_left_ev_angstrom": 0.326, "structure_from_learned_potential": {"lattice_angstrom": [[9.567, 5.524, 0.0], [-9.567, 5.524, 0.0], [0.0, 0.0, 45.189]], "sites_fractional": [["Ga", 0.9984, 0.4926, 0.6218], ["Ga", 0.1647, 0.8284, 0.6203], ["Ga", 0.9959, 0.9942, 0.6197], ["Ga", 0.1667, 0.3296, 0.6183], ["Ga", 0.3308, 0.6628, 0.6197], ["Ga", 0.326, 0.1598, 0.6245], ["Ga", 0.4984, 0.4992, 0.6201], ["Ga", 0.6669, 0.8341, 0.6214], ["Ga", 0.4992, 0.0013, 0.6202], ["Ga", 0.6595, 0.3258, 0.6215], ["Ga", 0.832, 0.6636, 0.6201], ["Ga", 0.8338, 0.163, 0.6219], ["N", 0.1637, 0.6597, 0.6065], ["N", 0.3307, 0.9988, 0.6074], ["N", 0.1658, 0.1619, 0.6068], ["N", 0.3334, 0.4986, 0.6057], ["N", 0.497, 0.8323, 0.6069], ["N", 0.4928, 0.3275, 0.6079], ["N", 0.6658, 0.666, 0.607], ["N", 0.8315, 0.9979, 0.6063], ["N", 0.6679, 0.1656, 0.6072], ["N", 0.8296, 0.4927, 0.6077], ["N", 0.9976, 0.8279, 0.606], ["N", 0.9992, 0.3296, 0.6062], ["Ga", 0.1661, 0.6654, 0.5635], ["Ga", 0.3329, 0.0004, 0.5639], ["Ga", 0.1674, 0.1657, 0.5635], ["Ga", 0.3336, 0.5002, 0.5628], ["Ga", 0.4998, 0.8333, 0.5636], ["Ga", 0.4984, 0.3318, 0.5641], ["Ga", 0.6668, 0.667, 0.5635], ["Ga", 0.8331, 0.0001, 0.5635], ["Ga", 0.6675, 0.1669, 0.5637], ["Ga", 0.833, 0.4987, 0.5639], ["Ga", 0.9997, 0.8325, 0.5632], ["Ga", 0.9995, 0.333, 0.5634], ["N", 0.0, 0.5, 0.5493], ["N", 0.1667, 0.8333, 0.5493], ["N", 0.0, 0.0, 0.5493], ["N", 0.1667, 0.3333, 0.5493], ["N", 0.3333, 0.6667, 0.5493], ["N", 0.3333, 0.1667, 0.5493], ["N", 0.5, 0.5, 0.5493], ["N", 0.6667, 0.8333, 0.5493], ["N", 0.5, 0.0, 0.5493], ["N", 0.6667, 0.3333, 0.5493], ["N", 0.8333, 0.6667, 0.5493], ["N", 0.8333, 0.1667, 0.5493], ["Ga", 0.0, 0.5, 0.5059], ["Ga", 0.1667, 0.8333, 0.5059], ["Ga", 0.0, 0.0, 0.5059], ["Ga", 0.1667, 0.3333, 0.5059], ["Ga", 0.3333, 0.6667, 0.5059], ["Ga", 0.3333, 0.1667, 0.5059], ["Ga", 0.5, 0.5, 0.5059], ["Ga", 0.6667, 0.8333, 0.5059], ["Ga", 0.5, 0.0, 0.5059], ["Ga", 0.6667, 0.3333, 0.5059], ["Ga", 0.8333, 0.6667, 0.5059], ["Ga", 0.8333, 0.1667, 0.5059], ["N", 0.1667, 0.6667, 0.4918], ["N", 0.3333, 1.0, 0.4918], ["N", 0.1667, 0.1667, 0.4918], ["N", 0.3333, 0.5, 0.4918], ["N", 0.5, 0.8333, 0.4918], ["N", 0.5, 0.3333, 0.4918], ["N", 0.6667, 0.6667, 0.4918], ["N", 0.8333, 1.0, 0.4918], ["N", 0.6667, 0.1667, 0.4918], ["N", 0.8333, 0.5, 0.4918], ["N", 0.0, 0.8333, 0.4918], ["N", 1.0, 0.3333, 0.4918], ["Ga", 0.1667, 0.6667, 0.4485], ["Ga", 0.3333, 1.0, 0.4485], ["Ga", 0.1667, 0.1667, 0.4485], ["Ga", 0.3333, 0.5, 0.4485], ["Ga", 0.5, 0.8333, 0.4485], ["Ga", 0.5, 0.3333, 0.4485], ["Ga", 0.6667, 0.6667, 0.4485], ["Ga", 0.8333, 1.0, 0.4485], ["Ga", 0.6667, 0.1667, 0.4485], ["Ga", 0.8333, 0.5, 0.4485], ["Ga", 0.0, 0.8333, 0.4485], ["Ga", 1.0, 0.3333, 0.4485], ["N", 0.0, 0.5, 0.4343], ["N", 0.1667, 0.8333, 0.4343], ["N", 0.0, 0.0, 0.4343], ["N", 0.1667, 0.3333, 0.4343], ["N", 0.3333, 0.6667, 0.4343], ["N", 0.3333, 0.1667, 0.4343], ["N", 0.5, 0.5, 0.4343], ["N", 0.6667, 0.8333, 0.4343], ["N", 0.5, 0.0, 0.4343], ["N", 0.6667, 0.3333, 0.4343], ["N", 0.8333, 0.6667, 0.4343], ["N", 0.8333, 0.1667, 0.4343], ["Ga", 0.0, 0.5, 0.391], ["Ga", 0.1667, 0.8333, 0.391], ["Ga", 0.0, 0.0, 0.391], ["Ga", 0.1667, 0.3333, 0.391], ["Ga", 0.3333, 0.6667, 0.391], ["Ga", 0.3333, 0.1667, 0.391], ["Ga", 0.5, 0.5, 0.391], ["Ga", 0.6667, 0.8333, 0.391], ["Ga", 0.5, 0.0, 0.391], ["Ga", 0.6667, 0.3333, 0.391], ["Ga", 0.8333, 0.6667, 0.391], ["Ga", 0.8333, 0.1667, 0.391], ["N", 0.1667, 0.6667, 0.3768], ["N", 0.3333, 1.0, 0.3768], ["N", 0.1667, 0.1667, 0.3768], ["N", 0.3333, 0.5, 0.3768], ["N", 0.5, 0.8333, 0.3768], ["N", 0.5, 0.3333, 0.3768], ["N", 0.6667, 0.6667, 0.3768], ["N", 0.8333, 1.0, 0.3768], ["N", 0.6667, 0.1667, 0.3768], ["N", 0.8333, 0.5, 0.3768], ["N", 0.0, 0.8333, 0.3768], ["N", 1.0, 0.3333, 0.3768], ["H", 0.3333, 1.0, 0.3543], ["H", 0.1667, 0.1667, 0.3543], ["H", 0.3333, 0.5, 0.3543], ["H", 0.5, 0.8333, 0.3543], ["H", 0.6667, 0.6667, 0.3543], ["H", 0.6667, 0.1667, 0.3543], ["H", 0.8333, 0.5, 0.3543], ["H", 0.0, 0.8333, 0.3543], ["H", 1.0, 0.3333, 0.3543], ["Ga", 0.9997, 0.4999, 0.0017], ["Ga", 0.174, 0.8368, 0.9996], ["Ga", 0.9998, 0.0009, 0.9974], ["Ga", 0.1712, 0.3363, 0.001], ["Ga", 0.3404, 0.6695, 0.0021], ["Ga", 0.3383, 0.1696, 0.9992], ["Ga", 0.5028, 0.5026, 0.0021], ["Ga", 0.6678, 0.8393, 0.9993], ["Ga", 0.5052, 0.0069, 0.0014], ["Ga", 0.6739, 0.3367, 0.0004], ["Ga", 0.8354, 0.6705, 0.9996], ["Ga", 0.8341, 0.1684, 0.0004], ["N", 0.1698, 0.6678, 0.0139], ["N", 0.3361, 0.003, 0.0144], ["N", 0.169, 0.1659, 0.0131], ["N", 0.3362, 0.5014, 0.0155], ["N", 0.5033, 0.8385, 0.0147], ["N", 0.5051, 0.3358, 0.0142], ["N", 0.6684, 0.6722, 0.0141], ["N", 0.8352, 0.002, 0.0141], ["N", 0.6718, 0.1721, 0.0153], ["N", 0.8362, 0.5055, 0.0146], ["N", 0.006, 0.837, 0.0127], ["N", 0.0016, 0.3343, 0.0146], ["Ga", 0.1671, 0.6672, 0.0574], ["Ga", 0.3335, 0.0005, 0.0574], ["Ga", 0.1667, 0.1657, 0.0567], ["Ga", 0.3334, 0.4998, 0.0582], ["Ga", 0.5012, 0.8343, 0.0577], ["Ga", 0.5006, 0.333, 0.0574], ["Ga", 0.6672, 0.668, 0.0573], ["Ga", 0.8338, 0.0001, 0.0571], ["Ga", 0.6678, 0.1677, 0.0579], ["Ga", 0.8334, 0.5008, 0.0576], ["Ga", 0.0011, 0.8344, 0.0566], ["Ga", 1.0, 0.333, 0.0576], ["N", 0.0, 0.5, 0.0716], ["N", 0.1667, 0.8333, 0.0716], ["N", 0.0, 0.0, 0.0716], ["N", 0.1667, 0.3333, 0.0716], ["N", 0.3333, 0.6667, 0.0716], ["N", 0.3333, 0.1667, 0.0716], ["N", 0.5, 0.5, 0.0716], ["N", 0.6667, 0.8333, 0.0716], ["N", 0.5, 0.0, 0.0716], ["N", 0.6667, 0.3333, 0.0716], ["N", 0.8333, 0.6667, 0.0716], ["N", 0.8333, 0.1667, 0.0716], ["Ga", 0.0, 0.5, 0.1149], ["Ga", 0.1667, 0.8333, 0.1149], ["Ga", 0.0, 0.0, 0.1149], ["Ga", 0.1667, 0.3333, 0.1149], ["Ga", 0.3333, 0.6667, 0.1149], ["Ga", 0.3333, 0.1667, 0.1149], ["Ga", 0.5, 0.5, 0.1149], ["Ga", 0.6667, 0.8333, 0.1149], ["Ga", 0.5, 0.0, 0.1149], ["Ga", 0.6667, 0.3333, 0.1149], ["Ga", 0.8333, 0.6667, 0.1149], ["Ga", 0.8333, 0.1667, 0.1149], ["N", 0.1667, 0.6667, 0.1291], ["N", 0.3333, 1.0, 0.1291], ["N", 0.1667, 0.1667, 0.1291], ["N", 0.3333, 0.5, 0.1291], ["N", 0.5, 0.8333, 0.1291], ["N", 0.5, 0.3333, 0.1291], ["N", 0.6667, 0.6667, 0.1291], ["N", 0.8333, 1.0, 0.1291], ["N", 0.6667, 0.1667, 0.1291], ["N", 0.8333, 0.5, 0.1291], ["N", 0.0, 0.8333, 0.1291], ["N", 1.0, 0.3333, 0.1291], ["Ga", 0.1667, 0.6667, 0.1724], ["Ga", 0.3333, 1.0, 0.1724], ["Ga", 0.1667, 0.1667, 0.1724], ["Ga", 0.3333, 0.5, 0.1724], ["Ga", 0.5, 0.8333, 0.1724], ["Ga", 0.5, 0.3333, 0.1724], ["Ga", 0.6667, 0.6667, 0.1724], ["Ga", 0.8333, 1.0, 0.1724], ["Ga", 0.6667, 0.1667, 0.1724], ["Ga", 0.8333, 0.5, 0.1724], ["Ga", 0.0, 0.8333, 0.1724], ["Ga", 1.0, 0.3333, 0.1724], ["N", 0.0, 0.5, 0.1866], ["N", 0.1667, 0.8333, 0.1866], ["N", 0.0, 0.0, 0.1866], ["N", 0.1667, 0.3333, 0.1866], ["N", 0.3333, 0.6667, 0.1866], ["N", 0.3333, 0.1667, 0.1866], ["N", 0.5, 0.5, 0.1866], ["N", 0.6667, 0.8333, 0.1866], ["N", 0.5, 0.0, 0.1866], ["N", 0.6667, 0.3333, 0.1866], ["N", 0.8333, 0.6667, 0.1866], ["N", 0.8333, 0.1667, 0.1866], ["Ga", 0.0, 0.5, 0.2299], ["Ga", 0.1667, 0.8333, 0.2299], ["Ga", 0.0, 0.0, 0.2299], ["Ga", 0.1667, 0.3333, 0.2299], ["Ga", 0.3333, 0.6667, 0.2299], ["Ga", 0.3333, 0.1667, 0.2299], ["Ga", 0.5, 0.5, 0.2299], ["Ga", 0.6667, 0.8333, 0.2299], ["Ga", 0.5, 0.0, 0.2299], ["Ga", 0.6667, 0.3333, 0.2299], ["Ga", 0.8333, 0.6667, 0.2299], ["Ga", 0.8333, 0.1667, 0.2299], ["N", 0.1667, 0.6667, 0.2441], ["N", 0.3333, 1.0, 0.2441], ["N", 0.1667, 0.1667, 0.2441], ["N", 0.3333, 0.5, 0.2441], ["N", 0.5, 0.8333, 0.2441], ["N", 0.5, 0.3333, 0.2441], ["N", 0.6667, 0.6667, 0.2441], ["N", 0.8333, 1.0, 0.2441], ["N", 0.6667, 0.1667, 0.2441], ["N", 0.8333, 0.5, 0.2441], ["N", 0.0, 0.8333, 0.2441], ["N", 1.0, 0.3333, 0.2441], ["H", 0.3333, 1.0, 0.2666], ["H", 0.1667, 0.1667, 0.2666], ["H", 0.3333, 0.5, 0.2666], ["H", 0.5, 0.8333, 0.2666], ["H", 0.6667, 0.6667, 0.2666], ["H", 0.6667, 0.1667, 0.2666], ["H", 0.8333, 0.5, 0.2666], ["H", 0.0, 0.8333, 0.2666], ["H", 1.0, 0.3333, 0.2666], ["Zr", 0.3196, 0.4727, 0.8157], ["O", 0.8132, 0.2489, 0.7763], ["Zr", 0.76, 0.6463, 0.8017], ["O", 0.3469, 0.3289, 0.8474], ["O", 0.7564, 0.6249, 0.8494], ["O", 0.9105, 0.1299, 0.8061], ["Zr", 0.4649, 0.1259, 0.6938], ["Zr", 0.449, 0.2494, 0.816], ["Zr", 0.0988, 0.502, 0.8731], ["O", 0.2546, 0.7012, 0.8682], ["O", 0.884, 0.4595, 0.877], ["O", 0.7002, 0.4802, 0.9082], ["O", 0.151, 0.7976, 0.6598], ["O", 0.421, 0.9386, 0.7125], ["O", 0.2742, 0.7249, 0.7617], ["O", 0.966, 0.9995, 0.9573], ["Zr", 0.9487, 0.1638, 0.755], ["O", 0.3824, 0.103, 0.8538], ["O", 0.3809, 0.5394, 0.769], ["O", 0.6605, 0.8549, 0.9574], ["O", 0.5109, 0.752, 0.7196], ["O", 0.3505, 0.6523, 0.6617], ["O", 0.5026, 0.0114, 0.6615], ["O", 0.7133, 0.2055, 0.9064], ["O", 0.1137, 0.347, 0.7787], ["O", 0.7898, 0.2438, 0.8363], ["O", 0.3091, 0.8667, 0.8199], ["O", 0.6901, 0.4492, 0.772], ["Zr", 0.8486, 0.4165, 0.9216], ["O", 0.8209, 0.6344, 0.6611], ["O", 0.3079, 0.1329, 0.6671], ["Zr", 0.2296, 0.8435, 0.7317], ["O", 0.4713, 0.9365, 0.9094], ["Zr", 0.2919, 0.1907, 0.8838], ["O", 0.2518, 0.5569, 0.9102], ["Zr", 0.4162, 0.7866, 0.8411], ["Zr", 0.6555, 0.0193, 0.9308], ["O", 0.9441, 0.6945, 0.7917], ["Zr", 0.5081, 0.4563, 0.7584], ["O", 0.1872, 0.8976, 0.7704], ["Zr", 0.9977, 0.0113, 0.8127], ["O", 0.605, 0.6839, 0.9077], ["O", 0.1167, 0.1651, 0.9056], ["Al", 0.3357, 0.4924, 0.6767], ["O", 0.6957, 0.3568, 0.9592], ["Al", 0.98, 0.0074, 0.8886], ["O", 0.0001, 0.5087, 0.9603], ["O", 0.2169, 0.8361, 0.9584], ["O", 0.004, 0.9859, 0.6595], ["Al", 0.2408, 0.9607, 0.8364], ["O", 0.5815, 0.9969, 0.849], ["O", 0.0395, 0.6418, 0.9085], ["Zr", 0.6262, 0.1893, 0.8654], ["Al", 0.2311, 0.0784, 0.7665], ["Zr", 0.7874, 0.3777, 0.7454], ["O", 0.3728, 0.2578, 0.773], ["Zr", 0.5817, 0.7962, 0.7604], ["O", 0.2872, 0.0747, 0.7259], ["Zr", 0.1328, 0.7076, 0.7981], ["O", 0.5928, 0.3472, 0.8517], ["O", 0.167, 0.3363, 0.9607], ["O", 0.9161, 0.8257, 0.8957], ["O", 0.8164, 0.844, 0.8126], ["O", 0.4682, 0.2002, 0.9058], ["Zr", 0.0101, 0.2077, 0.9361], ["Zr", 0.5566, 0.5074, 0.8658], ["Zr", 0.9709, 0.3663, 0.8097], ["O", 0.3734, 0.1738, 0.9589], ["O", 0.1232, 0.3828, 0.8414], ["Zr", 0.496, 0.8337, 0.6819], ["O", 0.5521, 0.1524, 0.8041], ["O", 0.9588, 0.3363, 0.728], ["O", 0.5253, 0.4766, 0.8097], ["O", 0.2764, 0.6224, 0.8124], ["O", 0.6127, 0.3075, 0.663], ["Zr", 0.6812, 0.0728, 0.8051], ["O", 0.216, 0.9937, 0.9013], ["O", 0.829, 0.1696, 0.959], ["O", 0.239, 0.459, 0.7099], ["O", 0.6559, 0.8517, 0.6613], ["O", 0.6218, 0.2431, 0.7223], ["O", 0.5284, 0.0324, 0.9614], ["O", 0.0208, 0.5532, 0.8325], ["O", 0.4926, 0.491, 0.9607], ["Zr", 0.9386, 0.6746, 0.8704], ["O", 0.7445, 0.9945, 0.7586], ["Zr", 0.1725, 0.6465, 0.9392], ["O", 0.8217, 0.5212, 0.7122], ["Zr", 0.1854, 0.5218, 0.7477], ["O", 0.4919, 0.5027, 0.6619], ["O", 0.3504, 0.6631, 0.9611], ["Zr", 0.4249, 0.5779, 0.9289], ["O", 0.8374, 0.0119, 0.9088], ["O", 0.5466, 0.8573, 0.8002], ["O", 0.8645, 0.1841, 0.6619], ["O", 0.2281, 0.0748, 0.8096], ["O", 0.4579, 0.6123, 0.8484], ["Zr", 0.3552, 0.0082, 0.9304], ["Zr", 0.0178, 0.3119, 0.686], ["O", 0.0726, 0.8208, 0.8431], ["Zr", 0.6544, 0.4799, 0.6847], ["O", 0.1887, 0.3472, 0.6593], ["Zr", 0.0023, 0.6542, 0.6847], ["O", 0.0307, 0.1489, 0.7128], ["O", 0.511, 0.4349, 0.7158], ["O", 0.1254, 0.6382, 0.7163], ["O", 0.056, 0.8409, 0.7102], ["O", 0.6639, 0.6744, 0.7644], ["O", 0.0621, 0.0675, 0.7678], ["O", 0.8227, 0.6893, 0.9598], ["O", 0.4154, 0.406, 0.9036], ["Zr", 0.1156, 0.0354, 0.6939], ["O", 0.0172, 0.513, 0.7745], ["Zr", 0.54, 0.3597, 0.936], ["Zr", 0.7988, 0.8122, 0.9332], ["O", 0.0023, 0.4819, 0.6636], ["O", 0.0648, 0.0618, 0.8548], ["O", 0.9974, 0.358, 0.9109]]}, "structure_after_r2scan": {"lattice_angstrom": [[9.567, 5.524, 0.0], [-9.567, 5.524, 0.0], [0.0, 0.0, 45.189]], "sites_fractional": [["Ga", 0.0, 0.4968, 0.6221], ["Ga", 0.1661, 0.8307, 0.62], ["Ga", 0.9978, 0.997, 0.62], ["Ga", 0.1685, 0.333, 0.6192], ["Ga", 0.3329, 0.665, 0.6199], ["Ga", 0.3277, 0.1629, 0.6239], ["Ga", 0.4991, 0.5004, 0.6203], ["Ga", 0.6684, 0.8371, 0.6206], ["Ga", 0.5005, 0.0044, 0.6194], ["Ga", 0.6611, 0.3292, 0.6213], ["Ga", 0.8317, 0.6647, 0.6205], ["Ga", 0.8357, 0.1663, 0.6219], ["N", 0.1657, 0.6623, 0.6065], ["N", 0.3314, 0.0014, 0.607], ["N", 0.1671, 0.1653, 0.6069], ["N", 0.3346, 0.5007, 0.6057], ["N", 0.4978, 0.8346, 0.6065], ["N", 0.4942, 0.3296, 0.6074], ["N", 0.6665, 0.6678, 0.607], ["N", 0.8343, 0.0015, 0.6062], ["N", 0.6699, 0.1688, 0.6069], ["N", 0.8312, 0.4953, 0.6076], ["N", 0.9978, 0.8297, 0.6062], ["N", 0.0017, 0.3336, 0.6065], ["Ga", 0.1663, 0.6656, 0.5635], ["Ga", 0.3329, 0.0008, 0.5637], ["Ga", 0.1675, 0.1665, 0.5637], ["Ga", 0.3336, 0.5003, 0.563], ["Ga", 0.4996, 0.8335, 0.5634], ["Ga", 0.4985, 0.3321, 0.564], ["Ga", 0.6669, 0.6671, 0.5636], ["Ga", 0.8336, 0.0007, 0.5634], ["Ga", 0.6679, 0.1675, 0.5636], ["Ga", 0.8333, 0.4991, 0.564], ["Ga", 0.9995, 0.8327, 0.5634], ["Ga", 0.0, 0.3336, 0.5636], ["N", 0.0, 0.5, 0.5493], ["N", 0.1667, 0.8333, 0.5493], ["N", 0.0, 0.0, 0.5493], ["N", 0.1667, 0.3333, 0.5493], ["N", 0.3333, 0.6667, 0.5493], ["N", 0.3333, 0.1667, 0.5493], ["N", 0.5, 0.5, 0.5493], ["N", 0.6667, 0.8333, 0.5493], ["N", 0.5, 0.0, 0.5493], ["N", 0.6667, 0.3333, 0.5493], ["N", 0.8333, 0.6667, 0.5493], ["N", 0.8333, 0.1667, 0.5493], ["Ga", 0.0, 0.5, 0.5059], ["Ga", 0.1667, 0.8333, 0.5059], ["Ga", 0.0, 0.0, 0.5059], ["Ga", 0.1667, 0.3333, 0.5059], ["Ga", 0.3333, 0.6667, 0.5059], ["Ga", 0.3333, 0.1667, 0.5059], ["Ga", 0.5, 0.5, 0.5059], ["Ga", 0.6667, 0.8333, 0.5059], ["Ga", 0.5, 0.0, 0.5059], ["Ga", 0.6667, 0.3333, 0.5059], ["Ga", 0.8333, 0.6667, 0.5059], ["Ga", 0.8333, 0.1667, 0.5059], ["N", 0.1667, 0.6667, 0.4918], ["N", 0.3333, 1.0, 0.4918], ["N", 0.1667, 0.1667, 0.4918], ["N", 0.3333, 0.5, 0.4918], ["N", 0.5, 0.8333, 0.4918], ["N", 0.5, 0.3333, 0.4918], ["N", 0.6667, 0.6667, 0.4918], ["N", 0.8333, 1.0, 0.4918], ["N", 0.6667, 0.1667, 0.4918], ["N", 0.8333, 0.5, 0.4918], ["N", 0.0, 0.8333, 0.4918], ["N", 1.0, 0.3333, 0.4918], ["Ga", 0.1667, 0.6667, 0.4485], ["Ga", 0.3333, 1.0, 0.4485], ["Ga", 0.1667, 0.1667, 0.4485], ["Ga", 0.3333, 0.5, 0.4485], ["Ga", 0.5, 0.8333, 0.4485], ["Ga", 0.5, 0.3333, 0.4485], ["Ga", 0.6667, 0.6667, 0.4485], ["Ga", 0.8333, 1.0, 0.4485], ["Ga", 0.6667, 0.1667, 0.4485], ["Ga", 0.8333, 0.5, 0.4485], ["Ga", 0.0, 0.8333, 0.4485], ["Ga", 1.0, 0.3333, 0.4485], ["N", 0.0, 0.5, 0.4343], ["N", 0.1667, 0.8333, 0.4343], ["N", 0.0, 0.0, 0.4343], ["N", 0.1667, 0.3333, 0.4343], ["N", 0.3333, 0.6667, 0.4343], ["N", 0.3333, 0.1667, 0.4343], ["N", 0.5, 0.5, 0.4343], ["N", 0.6667, 0.8333, 0.4343], ["N", 0.5, 0.0, 0.4343], ["N", 0.6667, 0.3333, 0.4343], ["N", 0.8333, 0.6667, 0.4343], ["N", 0.8333, 0.1667, 0.4343], ["Ga", 0.0, 0.5, 0.391], ["Ga", 0.1667, 0.8333, 0.391], ["Ga", 0.0, 0.0, 0.391], ["Ga", 0.1667, 0.3333, 0.391], ["Ga", 0.3333, 0.6667, 0.391], ["Ga", 0.3333, 0.1667, 0.391], ["Ga", 0.5, 0.5, 0.391], ["Ga", 0.6667, 0.8333, 0.391], ["Ga", 0.5, 0.0, 0.391], ["Ga", 0.6667, 0.3333, 0.391], ["Ga", 0.8333, 0.6667, 0.391], ["Ga", 0.8333, 0.1667, 0.391], ["N", 0.1667, 0.6667, 0.3768], ["N", 0.3333, 1.0, 0.3768], ["N", 0.1667, 0.1667, 0.3768], ["N", 0.3333, 0.5, 0.3768], ["N", 0.5, 0.8333, 0.3768], ["N", 0.5, 0.3333, 0.3768], ["N", 0.6667, 0.6667, 0.3768], ["N", 0.8333, 1.0, 0.3768], ["N", 0.6667, 0.1667, 0.3768], ["N", 0.8333, 0.5, 0.3768], ["N", 0.0, 0.8333, 0.3768], ["N", 1.0, 0.3333, 0.3768], ["H", 0.3333, 1.0, 0.3543], ["H", 0.1667, 0.1667, 0.3543], ["H", 0.3333, 0.5, 0.3543], ["H", 0.5, 0.8333, 0.3543], ["H", 0.6667, 0.6667, 0.3543], ["H", 0.6667, 0.1667, 0.3543], ["H", 0.8333, 0.5, 0.3543], ["H", 0.0, 0.8333, 0.3543], ["H", 1.0, 0.3333, 0.3543], ["Ga", 0.9984, 0.4989, 0.0016], ["Ga", 0.1714, 0.8358, 0.9993], ["Ga", 0.9976, 0.9982, 0.9971], ["Ga", 0.166, 0.3315, 0.0003], ["Ga", 0.3368, 0.6673, 0.0025], ["Ga", 0.3368, 0.1684, 0.9993], ["Ga", 0.5, 0.501, 0.002], ["Ga", 0.6632, 0.8335, 0.9987], ["Ga", 0.503, 0.0047, 0.0017], ["Ga", 0.6718, 0.3348, 0.0009], ["Ga", 0.8323, 0.6691, 0.9994], ["Ga", 0.8323, 0.167, 0.9999], ["N", 0.1676, 0.6675, 0.014], ["N", 0.3341, 0.0012, 0.0143], ["N", 0.1667, 0.1631, 0.0132], ["N", 0.3322, 0.498, 0.015], ["N", 0.5012, 0.8361, 0.0147], ["N", 0.5034, 0.335, 0.0142], ["N", 0.6653, 0.6695, 0.0143], ["N", 0.8317, 0.9988, 0.0133], ["N", 0.67, 0.1699, 0.0153], ["N", 0.835, 0.5044, 0.0145], ["N", 0.0036, 0.835, 0.0127], ["N", 0.999, 0.3329, 0.0145], ["Ga", 0.1666, 0.6672, 0.0575], ["Ga", 0.3331, 0.0002, 0.0574], ["Ga", 0.1663, 0.1653, 0.0566], ["Ga", 0.3328, 0.4991, 0.0579], ["Ga", 0.5012, 0.8342, 0.0577], ["Ga", 0.5003, 0.3331, 0.0574], ["Ga", 0.6668, 0.6678, 0.0574], ["Ga", 0.8332, 0.9996, 0.0567], ["Ga", 0.6677, 0.1674, 0.0579], ["Ga", 0.8333, 0.501, 0.0575], ["Ga", 0.0008, 0.8342, 0.0565], ["Ga", 0.9996, 0.3328, 0.0575], ["N", 0.0, 0.5, 0.0716], ["N", 0.1667, 0.8333, 0.0716], ["N", 0.0, 0.0, 0.0716], ["N", 0.1667, 0.3333, 0.0716], ["N", 0.3333, 0.6667, 0.0716], ["N", 0.3333, 0.1667, 0.0716], ["N", 0.5, 0.5, 0.0716], ["N", 0.6667, 0.8333, 0.0716], ["N", 0.5, 0.0, 0.0716], ["N", 0.6667, 0.3333, 0.0716], ["N", 0.8333, 0.6667, 0.0716], ["N", 0.8333, 0.1667, 0.0716], ["Ga", 0.0, 0.5, 0.1149], ["Ga", 0.1667, 0.8333, 0.1149], ["Ga", 0.0, 0.0, 0.1149], ["Ga", 0.1667, 0.3333, 0.1149], ["Ga", 0.3333, 0.6667, 0.1149], ["Ga", 0.3333, 0.1667, 0.1149], ["Ga", 0.5, 0.5, 0.1149], ["Ga", 0.6667, 0.8333, 0.1149], ["Ga", 0.5, 0.0, 0.1149], ["Ga", 0.6667, 0.3333, 0.1149], ["Ga", 0.8333, 0.6667, 0.1149], ["Ga", 0.8333, 0.1667, 0.1149], ["N", 0.1667, 0.6667, 0.1291], ["N", 0.3333, 1.0, 0.1291], ["N", 0.1667, 0.1667, 0.1291], ["N", 0.3333, 0.5, 0.1291], ["N", 0.5, 0.8333, 0.1291], ["N", 0.5, 0.3333, 0.1291], ["N", 0.6667, 0.6667, 0.1291], ["N", 0.8333, 1.0, 0.1291], ["N", 0.6667, 0.1667, 0.1291], ["N", 0.8333, 0.5, 0.1291], ["N", 0.0, 0.8333, 0.1291], ["N", 1.0, 0.3333, 0.1291], ["Ga", 0.1667, 0.6667, 0.1724], ["Ga", 0.3333, 1.0, 0.1724], ["Ga", 0.1667, 0.1667, 0.1724], ["Ga", 0.3333, 0.5, 0.1724], ["Ga", 0.5, 0.8333, 0.1724], ["Ga", 0.5, 0.3333, 0.1724], ["Ga", 0.6667, 0.6667, 0.1724], ["Ga", 0.8333, 1.0, 0.1724], ["Ga", 0.6667, 0.1667, 0.1724], ["Ga", 0.8333, 0.5, 0.1724], ["Ga", 0.0, 0.8333, 0.1724], ["Ga", 1.0, 0.3333, 0.1724], ["N", 0.0, 0.5, 0.1866], ["N", 0.1667, 0.8333, 0.1866], ["N", 0.0, 0.0, 0.1866], ["N", 0.1667, 0.3333, 0.1866], ["N", 0.3333, 0.6667, 0.1866], ["N", 0.3333, 0.1667, 0.1866], ["N", 0.5, 0.5, 0.1866], ["N", 0.6667, 0.8333, 0.1866], ["N", 0.5, 0.0, 0.1866], ["N", 0.6667, 0.3333, 0.1866], ["N", 0.8333, 0.6667, 0.1866], ["N", 0.8333, 0.1667, 0.1866], ["Ga", 0.0, 0.5, 0.2299], ["Ga", 0.1667, 0.8333, 0.2299], ["Ga", 0.0, 0.0, 0.2299], ["Ga", 0.1667, 0.3333, 0.2299], ["Ga", 0.3333, 0.6667, 0.2299], ["Ga", 0.3333, 0.1667, 0.2299], ["Ga", 0.5, 0.5, 0.2299], ["Ga", 0.6667, 0.8333, 0.2299], ["Ga", 0.5, 0.0, 0.2299], ["Ga", 0.6667, 0.3333, 0.2299], ["Ga", 0.8333, 0.6667, 0.2299], ["Ga", 0.8333, 0.1667, 0.2299], ["N", 0.1667, 0.6667, 0.2441], ["N", 0.3333, 1.0, 0.2441], ["N", 0.1667, 0.1667, 0.2441], ["N", 0.3333, 0.5, 0.2441], ["N", 0.5, 0.8333, 0.2441], ["N", 0.5, 0.3333, 0.2441], ["N", 0.6667, 0.6667, 0.2441], ["N", 0.8333, 1.0, 0.2441], ["N", 0.6667, 0.1667, 0.2441], ["N", 0.8333, 0.5, 0.2441], ["N", 0.0, 0.8333, 0.2441], ["N", 1.0, 0.3333, 0.2441], ["H", 0.3333, 1.0, 0.2666], ["H", 0.1667, 0.1667, 0.2666], ["H", 0.3333, 0.5, 0.2666], ["H", 0.5, 0.8333, 0.2666], ["H", 0.6667, 0.6667, 0.2666], ["H", 0.6667, 0.1667, 0.2666], ["H", 0.8333, 0.5, 0.2666], ["H", 0.0, 0.8333, 0.2666], ["H", 1.0, 0.3333, 0.2666], ["Zr", 0.3201, 0.4966, 0.8155], ["O", 0.813, 0.2688, 0.7752], ["Zr", 0.7531, 0.6666, 0.8016], ["O", 0.341, 0.3503, 0.8478], ["O", 0.7496, 0.6308, 0.8486], ["O", 0.9088, 0.1485, 0.8057], ["Zr", 0.4675, 0.1363, 0.6919], ["Zr", 0.4423, 0.2575, 0.8159], ["Zr", 0.1008, 0.4976, 0.8746], ["O", 0.2518, 0.6937, 0.8677], ["O", 0.8527, 0.4215, 0.8775], ["O", 0.7129, 0.4821, 0.9108], ["O", 0.1545, 0.8036, 0.6594], ["O", 0.4338, 0.9576, 0.7122], ["O", 0.3278, 0.752, 0.7552], ["O", 0.9642, 0.9884, 0.9566], ["Zr", 0.9386, 0.1737, 0.7545], ["O", 0.3723, 0.1197, 0.8532], ["O", 0.3729, 0.5468, 0.7698], ["O", 0.6383, 0.8285, 0.9566], ["O", 0.5328, 0.7663, 0.717], ["O", 0.3578, 0.6592, 0.6617], ["O", 0.5042, 0.0199, 0.6603], ["O", 0.7026, 0.1958, 0.9085], ["O", 0.1049, 0.3558, 0.7762], ["O", 0.7898, 0.2627, 0.8328], ["O", 0.2979, 0.8863, 0.8236], ["O", 0.6898, 0.4725, 0.7709], ["Zr", 0.8455, 0.4005, 0.9241], ["O", 0.8193, 0.6341, 0.6613], ["O", 0.3105, 0.1402, 0.6668], ["Zr", 0.2418, 0.8586, 0.7323], ["O", 0.4552, 0.9173, 0.9112], ["Zr", 0.3073, 0.2162, 0.8829], ["O", 0.2532, 0.5543, 0.9109], ["Zr", 0.4155, 0.8151, 0.8418], ["Zr", 0.6484, 0.01, 0.9307], ["O", 0.9355, 0.7049, 0.7921], ["Zr", 0.505, 0.4698, 0.7587], ["O", 0.1913, 0.9016, 0.7707], ["Zr", 0.0012, 0.0373, 0.8132], ["O", 0.6055, 0.6829, 0.9041], ["O", 0.1206, 0.1546, 0.9047], ["Al", 0.3419, 0.4999, 0.6781], ["O", 0.6923, 0.3501, 0.96], ["Al", 0.0516, 0.9772, 0.8916], ["O", 0.003, 0.5102, 0.96], ["O", 0.2083, 0.837, 0.9575], ["O", 0.0103, 0.9974, 0.6598], ["Al", 0.2156, 0.9749, 0.84], ["O", 0.5825, 0.0248, 0.8498], ["O", 0.0315, 0.6151, 0.9056], ["Zr", 0.6546, 0.2297, 0.8661], ["Al", 0.2268, 0.0849, 0.7668], ["Zr", 0.7874, 0.3978, 0.7453], ["O", 0.3688, 0.269, 0.7726], ["Zr", 0.55, 0.8054, 0.7602], ["O", 0.288, 0.0848, 0.7264], ["Zr", 0.1176, 0.721, 0.8045], ["O", 0.5818, 0.359, 0.8532], ["O", 0.1467, 0.3131, 0.9606], ["O", 0.9187, 0.806, 0.8971], ["O", 0.8278, 0.8675, 0.8138], ["O", 0.466, 0.2027, 0.9065], ["Zr", 0.9988, 0.1875, 0.9338], ["Zr", 0.5494, 0.5296, 0.8645], ["Zr", 0.9716, 0.3803, 0.8082], ["O", 0.3737, 0.176, 0.9591], ["O", 0.123, 0.3927, 0.8395], ["Zr", 0.5039, 0.8444, 0.6812], ["O", 0.5468, 0.1686, 0.801], ["O", 0.9477, 0.3455, 0.7269], ["O", 0.5216, 0.4873, 0.8101], ["O", 0.2643, 0.6398, 0.8106], ["O", 0.6145, 0.3148, 0.6621], ["Zr", 0.6748, 0.0887, 0.8042], ["O", 0.2125, 0.987, 0.9004], ["O", 0.8236, 0.1658, 0.9586], ["O", 0.2373, 0.4726, 0.7102], ["O", 0.6622, 0.864, 0.6599], ["O", 0.6193, 0.2837, 0.7193], ["O", 0.5194, 0.0271, 0.9617], ["O", 0.0034, 0.5521, 0.836], ["O", 0.4897, 0.4931, 0.9604], ["Zr", 0.917, 0.6414, 0.8695], ["O", 0.7247, 0.0099, 0.7601], ["Zr", 0.1725, 0.6505, 0.9386], ["O", 0.8285, 0.5444, 0.7134], ["Zr", 0.1901, 0.5406, 0.748], ["O", 0.4926, 0.5028, 0.6615], ["O", 0.3397, 0.6598, 0.9616], ["Zr", 0.434, 0.5937, 0.9298], ["O", 0.8175, 0.9991, 0.9127], ["O", 0.5376, 0.8737, 0.8024], ["O", 0.868, 0.1951, 0.6615], ["O", 0.2218, 0.0822, 0.8081], ["O", 0.4604, 0.6372, 0.8461], ["Zr", 0.3582, 0.012, 0.9312], ["Zr", 0.0183, 0.3244, 0.6862], ["O", 0.0624, 0.8032, 0.8446], ["Zr", 0.6543, 0.4824, 0.6867], ["O", 0.1917, 0.3559, 0.6601], ["Zr", 0.0059, 0.6684, 0.6854], ["O", 0.0262, 0.1597, 0.7131], ["O", 0.5106, 0.4679, 0.7158], ["O", 0.1262, 0.6533, 0.7182], ["O", 0.0637, 0.8556, 0.7096], ["O", 0.6454, 0.6927, 0.7673], ["O", 0.0541, 0.0734, 0.7679], ["O", 0.813, 0.6868, 0.9601], ["O", 0.4233, 0.418, 0.9037], ["Zr", 0.1174, 0.0489, 0.6948], ["O", 0.0267, 0.5392, 0.7756], ["Zr", 0.5442, 0.3654, 0.9362], ["Zr", 0.797, 0.8109, 0.9319], ["O", 0.0058, 0.4939, 0.6639], ["O", 0.0972, 0.0457, 0.8551], ["O", 0.9946, 0.3452, 0.91]]}, "definitions": "The barrier for holes is the channel's valence edge less the insulator's, and that for electrons is the insulator's conduction edge less the channel's. By our own rule, the glass's valence edge passes over one filled level for every 20 anions, which in oxides usually puts it 0.2 to 0.7 eV under the highest, and with nitrogen can put it further. Its conduction edge passes over up to as many empty levels that are spread over fewer than ten atoms.", "run_times": ["r²SCAN and HSE06 on the channel's crystal (4 atoms): 11 s on 16 vCPUs (Intel Xeon).", "melt, quench and vibrations of the glass with PET-MAD, 6 runs (103 atoms): 2,084 to 2,220 s each on 4 vCPUs (AMD EPYC).", "r²SCAN relaxation of the glass in the DFT code, 6 runs (103 atoms): 127 to 911 s each on 16 vCPUs (AMD EPYC, Intel Xeon).", "levels of the glass in the DFT code, once with HSE06 and twice with dielectric-dependent PBE0, 6 runs (103 atoms): 203 to 425 s each on 16 vCPUs (AMD EPYC, Intel Xeon).", "melt and quench of the insulator on the channel with PET-MAD, 10 runs (286 atoms): 629 to 1,552 s each on 16 vCPUs (AMD EPYC, Intel Xeon).", "r²SCAN relaxation of the stack in the DFT code, 10 runs (376 atoms): 419 to 1,064 s each on 16 vCPUs (AMD EPYC, Intel Xeon)."]}